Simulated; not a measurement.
{"formula": "CaPd14Bi", "space_group": "P4/mmm", "property": "electric field gradients and quadrupole couplings", "method": {"name": "r²SCAN", "program": "our DFT code", "known_error": "In our tests on 74 crystals, 83 quadrupole couplings of various elements lay typically 10% from the measured ones, and within 25% four times in five, though small ones can be far off."}, "notes": ["The gradients are for atoms at rest. Vzz is the tensor's principal value of largest size. A coupling is the size of eQVzz/h, for the isotope's tabulated quadrupole moment Q (Stone, IAEA, INDC(NDS)-0833, 2021, and for Bi arXiv:2503.19488). A site's number counts its element's sites in the structure's order. The gradients are calculated with harder PAW data than usual, which can change the gradients at elements other than Bi by about a tenth.", "Spin–orbit coupling is left out, which can move the gradients at and beside Bi. In our tests it moved some heavy elements' by next to nothing, and Bi's in Bi₂Se₃ by over half."], "caution": "Some of these results are doubtful; see the notes after them.", "structure": {"cell": {"a": 5.646, "c": 8.001}, "sites": [["Ca", "1a", 0, 0, 0], ["Pd", "1b", 0, 0, 0.5], ["Pd", "1d", 0.5, 0.5, 0.5], ["Pd", "2e", 0, 0.5, 0.5], ["Pd", "2f", 0, 0.5, 0], ["Pd", "8r", 0.2505, 0.2505, 0.2593], ["Bi", "1c", 0.5, 0.5, 0]], "relaxed_in": "r²SCAN", "starting_structure": "a calculated one from the Alexandria database"}, "values": {"sites": {"Ca": {"Vzz_1e21_V_per_m2": -0.62, "asymmetry": 0.0, "isotope": "43Ca", "quadrupole_coupling_size_MHz": 0.61, "highest_NQR_line_MHz": 0.131}, "Pd1": {"Vzz_1e21_V_per_m2": -3.44, "asymmetry": 0.0, "isotope": "105Pd", "quadrupole_coupling_size_MHz": 54.8, "highest_NQR_line_MHz": 16.5}, "Pd2": {"Vzz_1e21_V_per_m2": -4.12, "asymmetry": 0.0, "isotope": "105Pd", "quadrupole_coupling_size_MHz": 65.7, "highest_NQR_line_MHz": 19.7}, "Pd3": {"Vzz_1e21_V_per_m2": 0.63, "asymmetry": 0.47, "isotope": "105Pd", "quadrupole_coupling_size_MHz": 10.0, "highest_NQR_line_MHz": 2.9}, "Pd4": {"Vzz_1e21_V_per_m2": -7.82, "asymmetry": 0.29, "isotope": "105Pd", "quadrupole_coupling_size_MHz": 125, "highest_NQR_line_MHz": 36.8}, "Pd5": {"Vzz_1e21_V_per_m2": -2.17, "asymmetry": 0.79, "isotope": "105Pd", "quadrupole_coupling_size_MHz": 34.7, "highest_NQR_line_MHz": 9.5}, "Bi": {"Vzz_1e21_V_per_m2": -0.94, "asymmetry": 0.0, "Vzz_axis": "along c", "isotope": "209Bi", "quadrupole_coupling_size_MHz": 9.59, "highest_NQR_line_MHz": 1.6}}}, "ground_state": {"method": "r²SCAN", "program": "our DFT code", "energy_above_hull_meV_per_atom": 29, "magnetic_order": "none"}, "notes_on_the_results": {"notes": ["By Löwdin's projections, Bi's p orbital along the axis of Vzz holds 1.02 electrons, and the two across it 1.01 each on average. These counts move charge from anions to cations, so they compare only between sites with like neighbours, and to about 0.03 electron. In our tests an imbalance of under 0.2 electron followed the gradient poorly.", "The gradient at Pd1, Pd2, Pd3, Pd4 and Pd5 is what is left of large parts that cancel. In our repeats of gradients over 0.3 × 10²¹ V/m² that passed our other checks, our DFT code's and VASP's sizes differed by over a quarter at 3 of 36 sites of Pd and 12 of 55 of Pt.", "At Ca, Pd1, Pd2, Pd3, Pd4 and Pd5, a coarser mesh of k-points may change the gradient by up to a quarter, or by 0.04 × 10²¹ V/m² where it is small."]}, "run_times": {"this_property": ["Our DFT code, r²SCAN single point with electric field gradients (16 atoms, 720 k-points, 800 eV cutoff): 44 s on 16 vCPUs (AMD EPYC).", "Our DFT code, r²SCAN single point with electric field gradients (16 atoms, 384 k-points, 800 eV cutoff): 6.0 min on 4 vCPUs (Intel Xeon).", "Our DFT code, r²SCAN single point (16 atoms, 864 k-points): 22 s on 16 vCPUs (AMD EPYC).", "Together these used 41 vCPU-minutes."]}}